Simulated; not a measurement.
{"series": "A free film of a compound in the phase non-polar orthorhombic (Pbcn) with (111) faces, 4 layers of cations thick, at its crystal's own lattice, bare", "what_changes": "the compound", "about": "These values are gathered from the members' own records, and the series may have further members that aren't given here. A pair of members is compared in the methods that have both. The methods disagree on it if two put it in opposite orders, each by more than any stated margin, and it's otherwise too close to tell if one is within that margin. Signs are counted likewise. A percentage is null where the mean size is within the margin. Agreement between methods doesn't show that they're right.", "quantities": [{"quantity": "the mean surface energy of its two faces, in J/m²", "methods_and_checks": ["Single points, in VASP unless another code is named, on r²SCAN+rVV10 structures that the learned potential PET-MAD searched, at 0 K with static nuclei. One-shot HSE06 is HSE06's energy and levels on r²SCAN+rVV10's orbitals, without self-consistency. r²SCAN+rVV10's bare surface energies, as means over Wulff shapes, against 17 measured on oxides, nearly all by calorimetry on powders: 28% off on average (our mark is 25%), and 7 are too large in size; the changes between them are 79% off (mark 50%), and 37 of 49 go the right way. This missed our marks. The measurements disagree too: monoclinic ZrO2 has 3.45 J/m² by its heat of solution (Radha et al., 2009), and 1.93 by that of adsorbing water (Drazin and Castro, 2015). r²SCAN+rVV10's shifts of the outer atoms, against 18 from diffraction on TiO2, Al2O3, MgO and ZnO: 64% off on average (our mark is 40%), and 12 are too large in size; 16 of 18 have the right sign. This missed our marks. A search with twice the effort, from another seed, found a lower form, by over 0.02 J/m², in 0 of 40 bare films that keep their phase. The largest gain was 0.00 J/m², or 0% of their mean surface energy. The records give the forms so found, but a film with no such start may have missed as much."], "members": [{"member": "HfO2", "note": "A film that we count as having left this phase is 0.21 J/m² lower in r²SCAN+rVV10. Any faces with which it leaves its phase are passed over, so its faces needn't be those that it has at other thicknesses.", "r²SCAN+rVV10": 1.707, "r²SCAN": 1.49, "PBEsol": 1.373, "LDA": 1.575, "one-shot HSE06": 1.358}, {"member": "ZrO2", "note": "A film that we count as having left this phase is 0.22 J/m² lower in r²SCAN+rVV10. ZrO2's free Pbcn crystal isn't quite a minimum in r²SCAN+rVV10. Any faces with which it leaves its phase are passed over, so its faces needn't be those that it has at other thicknesses.", "r²SCAN+rVV10": 1.535, "r²SCAN": 1.324, "PBEsol": 1.242, "LDA": 1.455, "one-shot HSE06": 1.221}, {"member": "Hf0.5Zr0.5O2", "note": "A film that we count as having left this phase is 0.22 J/m² lower in r²SCAN+rVV10. Any faces with which it leaves its phase are passed over, so its faces needn't be those that it has at other thicknesses.", "r²SCAN+rVV10": 1.614, "r²SCAN": 1.403, "PBEsol": 1.302, "LDA": 1.506, "one-shot HSE06": 1.291, "PBEsol in Quantum ESPRESSO": 1.31}], "agreement": {"margin": 0.02, "all methods": {"on_each_member's_sign": {"agree": 3, "disagree": 0}, "on_each_pair's_order": {"agree": 3, "disagree": 0}}, "r²SCAN against r²SCAN+rVV10": {"on_each_member's_sign": {"agree": 3, "disagree": 0}, "on_each_pair's_order": {"agree": 3, "disagree": 0}, "mean_difference": -0.213, "mean_absolute_difference_as_percent_of_the_mean_size": 13.2, "mean_absolute_difference_in_changes_between_members_as_percent_of_their_mean_size": 3.5}, "PBEsol against r²SCAN+rVV10": {"on_each_member's_sign": {"agree": 3, "disagree": 0}, "on_each_pair's_order": {"agree": 3, "disagree": 0}, "mean_difference": -0.313, "mean_absolute_difference_as_percent_of_the_mean_size": 19.3, "mean_absolute_difference_in_changes_between_members_as_percent_of_their_mean_size": 23.8}, "LDA against r²SCAN+rVV10": {"on_each_member's_sign": {"agree": 3, "disagree": 0}, "on_each_pair's_order": {"agree": 3, "disagree": 0}, "mean_difference": -0.107, "mean_absolute_difference_as_percent_of_the_mean_size": 6.6, "mean_absolute_difference_in_changes_between_members_as_percent_of_their_mean_size": 30.2}, "one-shot HSE06 against r²SCAN+rVV10": {"on_each_member's_sign": {"agree": 3, "disagree": 0}, "on_each_pair's_order": {"agree": 3, "disagree": 0}, "mean_difference": -0.329, "mean_absolute_difference_as_percent_of_the_mean_size": 20.3, "mean_absolute_difference_in_changes_between_members_as_percent_of_their_mean_size": 20.3}}}, {"quantity": "the film's energy over the compound's usual crystal, in meV per cation", "methods_and_checks": ["Single points, in VASP unless another code is named, on r²SCAN+rVV10 structures that the learned potential PET-MAD searched, at 0 K with static nuclei. One-shot HSE06 is HSE06's energy and levels on r²SCAN+rVV10's orbitals, without self-consistency. r²SCAN+rVV10's bare surface energies, as means over Wulff shapes, against 17 measured on oxides, nearly all by calorimetry on powders: 28% off on average (our mark is 25%), and 7 are too large in size; the changes between them are 79% off (mark 50%), and 37 of 49 go the right way. This missed our marks. The measurements disagree too: monoclinic ZrO2 has 3.45 J/m² by its heat of solution (Radha et al., 2009), and 1.93 by that of adsorbing water (Drazin and Castro, 2015). r²SCAN+rVV10's shifts of the outer atoms, against 18 from diffraction on TiO2, Al2O3, MgO and ZnO: 64% off on average (our mark is 40%), and 12 are too large in size; 16 of 18 have the right sign. This missed our marks. A search with twice the effort, from another seed, found a lower form, by over 0.02 J/m², in 0 of 40 bare films that keep their phase. The largest gain was 0.00 J/m², or 0% of their mean surface energy. The records give the forms so found, but a film with no such start may have missed as much."], "members": [{"member": "HfO2", "note": "A film that we count as having left this phase is 0.21 J/m² lower in r²SCAN+rVV10. Any faces with which it leaves its phase are passed over, so its faces needn't be those that it has at other thicknesses.", "r²SCAN+rVV10": 761.3, "r²SCAN": 651.9, "PBEsol": 648.7, "LDA": 776.1, "one-shot HSE06": 575.3}, {"member": "ZrO2", "note": "A film that we count as having left this phase is 0.22 J/m² lower in r²SCAN+rVV10. ZrO2's free Pbcn crystal isn't quite a minimum in r²SCAN+rVV10. Any faces with which it leaves its phase are passed over, so its faces needn't be those that it has at other thicknesses.", "r²SCAN+rVV10": 719.7, "r²SCAN": 623.9, "PBEsol": 626.5, "LDA": 745.5, "one-shot HSE06": 567.9}, {"member": "Hf0.5Zr0.5O2", "note": "A film that we count as having left this phase is 0.22 J/m² lower in r²SCAN+rVV10. Any faces with which it leaves its phase are passed over, so its faces needn't be those that it has at other thicknesses.", "r²SCAN+rVV10": 740.7, "r²SCAN": 636.8, "PBEsol": 637.6, "LDA": 762.5, "one-shot HSE06": 569.2}], "agreement": {"margin": 3.0, "all methods": {"on_each_member's_sign": {"agree": 3, "disagree": 0}, "on_each_pair's_order": {"agree": 2, "disagree": 0, "too_close_to_tell": 1}}, "r²SCAN against r²SCAN+rVV10": {"on_each_member's_sign": {"agree": 3, "disagree": 0}, "on_each_pair's_order": {"agree": 3, "disagree": 0}, "mean_difference": -103.0, "mean_absolute_difference_as_percent_of_the_mean_size": 13.9, "mean_absolute_difference_in_changes_between_members_as_percent_of_their_mean_size": 32.7}, "PBEsol against r²SCAN+rVV10": {"on_each_member's_sign": {"agree": 3, "disagree": 0}, "on_each_pair's_order": {"agree": 3, "disagree": 0}, "mean_difference": -103.0, "mean_absolute_difference_as_percent_of_the_mean_size": 13.9, "mean_absolute_difference_in_changes_between_members_as_percent_of_their_mean_size": 46.6}, "LDA against r²SCAN+rVV10": {"on_each_member's_sign": {"agree": 3, "disagree": 0}, "on_each_pair's_order": {"agree": 3, "disagree": 0}, "mean_difference": 20.8, "mean_absolute_difference_as_percent_of_the_mean_size": 2.8, "mean_absolute_difference_in_changes_between_members_as_percent_of_their_mean_size": 26.4}, "one-shot HSE06 against r²SCAN+rVV10": {"on_each_member's_sign": {"agree": 3, "disagree": 0}, "on_each_pair's_order": {"agree": 2, "disagree": 0, "too_close_to_tell": 1}, "mean_difference": -170.0, "mean_absolute_difference_as_percent_of_the_mean_size": 22.9, "mean_absolute_difference_in_changes_between_members_as_percent_of_their_mean_size": 82.2}}}, {"quantity": "the film's gap, in eV", "methods_and_checks": ["Single points, in VASP unless another code is named, on r²SCAN+rVV10 structures that the learned potential PET-MAD searched, at 0 K with static nuclei. One-shot HSE06 is HSE06's energy and levels on r²SCAN+rVV10's orbitals, without self-consistency. The crystals' ionisation energies in HSE06, one-shot or self-consistent, against 9 from photoemission on oxides and GaN: 7% off on average (our mark is 10%), and 3 are too large in size; the changes between them are 71% off (mark 50%), and 24 of 27 go the right way. This missed our marks. A search with twice the effort, from another seed, found a lower form, by over 0.02 J/m², in 0 of 40 bare films that keep their phase. The largest gain was 0.00 J/m², or 0% of their mean surface energy. The records give the forms so found, but a film with no such start may have missed as much. One-shot gaps are wider than self-consistent ones by 10% in TiO2, 32% in CeO2, and within 5% of them in our other compounds that had both."], "members": [{"member": "HfO2", "note": "A film that we count as having left this phase is 0.21 J/m² lower in r²SCAN+rVV10. Any faces with which it leaves its phase are passed over, so its faces needn't be those that it has at other thicknesses.", "r²SCAN+rVV10": 4.56, "one-shot HSE06": 5.69}, {"member": "ZrO2", "note": "A film that we count as having left this phase is 0.22 J/m² lower in r²SCAN+rVV10. ZrO2's free Pbcn crystal isn't quite a minimum in r²SCAN+rVV10. Any faces with which it leaves its phase are passed over, so its faces needn't be those that it has at other thicknesses.", "r²SCAN+rVV10": 4.44, "one-shot HSE06": 5.66}, {"member": "Hf0.5Zr0.5O2", "note": "A film that we count as having left this phase is 0.22 J/m² lower in r²SCAN+rVV10. Any faces with which it leaves its phase are passed over, so its faces needn't be those that it has at other thicknesses.", "r²SCAN+rVV10": 4.3, "one-shot HSE06": 5.5}], "agreement": {"margin": 0.05, "one-shot HSE06 against r²SCAN+rVV10": {"on_each_member's_sign": {"agree": 3, "disagree": 0}, "on_each_pair's_order": {"agree": 2, "disagree": 0, "too_close_to_tell": 1}, "mean_difference": 1.18, "mean_absolute_difference_as_percent_of_the_mean_size": 26.7, "mean_absolute_difference_in_changes_between_members_as_percent_of_their_mean_size": 34.6}}}, {"quantity": "the crystal's ionisation energy through the film's faces, as their mean, in eV", "methods_and_checks": ["Single points, in VASP unless another code is named, on r²SCAN+rVV10 structures that the learned potential PET-MAD searched, at 0 K with static nuclei. One-shot HSE06 is HSE06's energy and levels on r²SCAN+rVV10's orbitals, without self-consistency. The crystals' ionisation energies in HSE06, one-shot or self-consistent, against 9 from photoemission on oxides and GaN: 7% off on average (our mark is 10%), and 3 are too large in size; the changes between them are 71% off (mark 50%), and 24 of 27 go the right way. This missed our marks. A search with twice the effort, from another seed, found a lower form, by over 0.02 J/m², in 0 of 40 bare films that keep their phase. The largest gain was 0.00 J/m², or 0% of their mean surface energy. The records give the forms so found, but a film with no such start may have missed as much. One-shot gaps are wider than self-consistent ones by 10% in TiO2, 32% in CeO2, and within 5% of them in our other compounds that had both."], "members": [{"member": "HfO2", "note": "A film that we count as having left this phase is 0.21 J/m² lower in r²SCAN+rVV10. Any faces with which it leaves its phase are passed over, so its faces needn't be those that it has at other thicknesses.", "r²SCAN+rVV10": 7.85, "one-shot HSE06": 8.59}, {"member": "ZrO2", "note": "A film that we count as having left this phase is 0.22 J/m² lower in r²SCAN+rVV10. ZrO2's free Pbcn crystal isn't quite a minimum in r²SCAN+rVV10. Any faces with which it leaves its phase are passed over, so its faces needn't be those that it has at other thicknesses.", "r²SCAN+rVV10": 7.53, "one-shot HSE06": 8.27}, {"member": "Hf0.5Zr0.5O2", "note": "A film that we count as having left this phase is 0.22 J/m² lower in r²SCAN+rVV10. Any faces with which it leaves its phase are passed over, so its faces needn't be those that it has at other thicknesses.", "r²SCAN+rVV10": 7.71, "one-shot HSE06": 8.47}], "agreement": {"margin": 0.05, "one-shot HSE06 against r²SCAN+rVV10": {"on_each_member's_sign": {"agree": 3, "disagree": 0}, "on_each_pair's_order": {"agree": 3, "disagree": 0}, "mean_difference": 0.747, "mean_absolute_difference_as_percent_of_the_mean_size": 9.7, "mean_absolute_difference_in_changes_between_members_as_percent_of_their_mean_size": 6.3}}}, {"quantity": "the mean surface stress, in N/m", "methods_and_checks": ["Single points, in VASP unless another code is named, on r²SCAN+rVV10 structures that the learned potential PET-MAD searched, at 0 K with static nuclei. One-shot HSE06 is HSE06's energy and levels on r²SCAN+rVV10's orbitals, without self-consistency. It hasn't been checked against measurements. A search with twice the effort, from another seed, found a lower form, by over 0.02 J/m², in 0 of 40 bare films that keep their phase. The largest gain was 0.00 J/m², or 0% of their mean surface energy. The records give the forms so found, but a film with no such start may have missed as much."], "members": [{"member": "HfO2", "note": "A film that we count as having left this phase is 0.21 J/m² lower in r²SCAN+rVV10. Any faces with which it leaves its phase are passed over, so its faces needn't be those that it has at other thicknesses.", "r²SCAN+rVV10": 1.69}, {"member": "ZrO2", "note": "A film that we count as having left this phase is 0.22 J/m² lower in r²SCAN+rVV10. ZrO2's free Pbcn crystal isn't quite a minimum in r²SCAN+rVV10. Any faces with which it leaves its phase are passed over, so its faces needn't be those that it has at other thicknesses.", "r²SCAN+rVV10": 1.87}, {"member": "Hf0.5Zr0.5O2", "note": "A film that we count as having left this phase is 0.22 J/m² lower in r²SCAN+rVV10. Any faces with which it leaves its phase are passed over, so its faces needn't be those that it has at other thicknesses.", "r²SCAN+rVV10": 1.74}]}]}